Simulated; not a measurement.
{"formula": "BaMoO4", "space_group": "I4_1/a", "property": "point defect", "of": {"defect": "interstitial H"}, "method": {"name": "DD-RSH-CAM supercell at one k-point, with the atoms held where r²SCAN left them after a search in PBEsol, and corrected for its size", "program": "VASP 6.6.1, with our DFT code for the band gap and the permittivities, and pydefect 0.10.1 for the correction", "known_error": "Hydrogen's levels were 0.13 eV from measured ones on average in eight semiconductors, though in wide gaps it came out deep where a shallow state is also seen."}, "notes": ["Charges from +1 to −1 were calculated, in a supercell of 60 atoms whose images lie 10.9 Å apart. There, at one mean-value k-point, away from Γ, VASP relaxed ten defect structures with PBEsol, and then, with r²SCAN, the best at each charge that the defect held. A relaxation stops, often at its first step in the second functional, once it is predicted to gain under 4 meV more in the first or 8 meV in the second, and that gain is counted. One that runs out of steps may have up to 50 meV left. The size correction (after Kumagai and Oba) uses a static permittivity of 8.0 to 10.2 by axis.", "VASP then ran DD-RSH-CAM on three of the defect's structures and on the perfect cell, with the atoms held. Those are the states that were stable in r²SCAN or might become so, and the hybrid hasn't tested any other charge. The valence-band top is the perfect cell's highest level, moved by r²SCAN's step from its k-point to the true top, and the gap of 7.4 eV is DD-RSH-CAM's by our DFT code. DD-RSH-CAM's share of exact exchange falls from 100% at short range to 30% at long range, which is the inverse of the crystal's electronic permittivity, and is half way between at 0.4 Å. Where a band edge is made of d levels whose shell isn't full, DD-RSH-CAM's gap can be far too wide: by 1 to 3 eV in the monoxides from MnO to NiO (Liu et al., 2020, J. Phys.: Condens. Matter 32, 015502). In our tests it is 0.7 eV too wide in TiO₂, whose shell is empty, and in LiCoO₂, whose cobalt has no moment, it is 6.5 eV where HSE06 gives 4.2.", "Only its likeliest places were calculated, so a lower one may have been missed. Only the nearest neighbours are listed, so longer bonds may be left out.", "The remaining notes are on the crystal's structure and ground state.", "In a wide-gap oxide of Ti, V, Nb, Ta, Mo or W, the gap in r²SCAN is typically 0 to 15% below the measured edge of absorption, by our tests."], "caution": "Some of these results are doubtful; see the notes after them.", "structure": {"origin_choice": 2, "cell": {"a": 5.616, "c": 12.758}, "sites": [["Ba", "4a", 0, 0.25, 0.125], ["Mo", "4b", 0, 0.25, 0.625], ["O", "16f", 0.1208, 0.0177, 0.7025]], "relaxed_in": "r²SCAN", "starting_structure": "a measured one from the Crystallography Open Database"}, "values": {"host_band_gap_eV": 7.45, "stable_charges": [1, 0, -1], "transition_levels": [{"charges": "+1/0", "above_valence_band_eV": 5.3, "below_conduction_band_eV": 2.15}, {"charges": "0/-1", "above_valence_band_eV": 6.39, "below_conduction_band_eV": 1.05}]}, "ground_state": {"method": "r²SCAN", "program": "our DFT code", "energy_above_hull_meV_per_atom": 0, "magnetic_order": "none"}, "notes_on_the_results": {"notes": ["As the Fermi level rises through the gap, the defect's charge goes from +1 to 0, then −1. (+1/0) lies 5.30 eV above the valence-band top and 2.15 eV below the conduction-band bottom. (0/−1) lies 6.39 eV above the valence-band top and 1.05 eV below the conduction-band bottom.", "Counting from the valence-band top, the study from r²SCAN's energies, in HSE06's gap of 5.6 eV, has (+1/−1) at 4.32 eV. That puts (+1/−1) 1.26 eV below HSE06's conduction-band bottom.", "At a charge of +1, it has 1 O at 1.05 Å. At a charge of 0, with one unpaired electron and 83% of the atoms' spin on one Mo, it has 1 O at 1.00 Å. At a charge of −1, it has 1 Mo at 1.79 Å, 1 O at 2.17 Å and 1 Ba at 2.60 Å, and one O atom has moved 0.7 Å away from it.", "At a charge of −1, DD-RSH-CAM leaves a force of 1.2 eV/Å, net of any in the perfect cell, on an atom, so that state might gain up to some tenths of an eV by relaxing.", "The remaining notes are on the crystal's structure and ground state.", "Learned potentials relaxed some other structures of this formula and put them higher, and DFT didn't calculate them, so one may still be lower."]}, "run_times": {"this_property": ["Our DFT code, r²SCAN DFPT permittivity and Born charges with their ground state (12 atoms, 4×4×4 k-mesh, 4×4×4 k-mesh for the density and further k-points of its own for the field's response): 9 s on 16 vCPUs (AMD EPYC).", "Our DFT code, RPA@r²SCAN dielectric matrix at one q-point with its ground state (12 atoms, 4 k-points, 839 empty bands, 150 eV screening cutoff): 13 s on 16 vCPUs (AMD EPYC).", "Our DFT code, DD-RSH-CAM single point (12 atoms, 32 k-points): 22 s on 16 vCPUs (AMD EPYC).", "Our DFT code, DD-RSH-CAM's screened stand-in single point with band energies (12 atoms, 32 k-points, bands at 1 k-point): 33 s on 16 vCPUs (AMD EPYC).", "Our DFT code, r²SCAN single point (12 atoms, 4×4×4 k-mesh): 4 s on 4 vCPUs (AMD EPYC).", "Our DFT code, HSE06 single point with band energies (12 atoms, 32 k-points, bands at 1 k-point): 16 s on 16 vCPUs (AMD EPYC).", "Our DFT code, r²SCAN single point with band energies (12 atoms, 5×5×5 k-mesh, bands at 4 k-points): 7 s on 4 vCPUs (Intel Xeon).", "Our DFT code, r²SCAN DFPT Γ-point phonons, permittivity and Born charges with their ground state (12 atoms, 4×4×4 k-mesh, 4×4×4 k-mesh for the density and further k-points of its own for the field's response): 12 s on 16 vCPUs (AMD EPYC).", "pydefect, finite-size charge corrections, 12 runs: 2 to 3 s each on 4 vCPUs, summing to 31 s.", "Its runs, timed or not, include those on the perfect crystal, and the semilocal search for the defect's structures."]}}